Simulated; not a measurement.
{"formula": "Ce2YbPdPt2Sn3", "space_group": "Amm2", "property": "orbital make-up of the electronic states", "method": {"name": "r²SCAN, with Löwdin's projections of the states", "program": "our DFT code", "known_error": "In our tests on 61 crystals, our DFT code and VASP agreed within 0.05 eV on a centre and 1 point on a share nine times in ten, but another choice of orbitals often changes a share by 10 to 60% of itself, and typically moves a centre by 0.1 eV, or by 0.3 for an early metal's d and 0.7 for a metal's p."}, "notes": ["Our DFT code projects the states on free atoms' orbitals, made orthogonal by Löwdin's method, and our own script averages over energy, so counts and shares are approximate.", "A shell's centre is the mean energy of the middle 80% of its filled states, over all its element's atoms, and its marks are the means around their 10% and 90% points. Its count includes its share of the bonds, so a formally empty shell has one too.", "Energies are from the Fermi level, and states are counted down to −12 eV, or −17 for Ce 5d, Yb 5d, Sn 5s and Sn 5p. A shell may have gaps between its marks, so its centre is a mean and needn't be a level. Weight in a distant band can pull a mark far out, and the centre too.", "Densities of states are of both spins, and are converged to about 5%, except beside narrow peaks and in dips. Those at the Fermi level are averaged over about 0.1 eV, so beside a steep edge they take in its tail.", "The rest of the states lies in shells that aren't named, such as most elements' outer s, or in no orbital, as between the atoms. Most metals' empty p shells aren't projected on, so their neighbours' counts and shares take in part of that weight.", "The d shells of Ce and Yb are wide enough to take in part of the neighbours' states, so their weight in the filled states and at the Fermi level can be too high.", "The remaining notes are on the crystal's structure and ground state.", "r²SCAN leaves the 4f electron of trivalent Ce at the Fermi level, which can make an insulator a metal. A partly filled 4f shell has several states in r²SCAN, and a calculation can end in one that is up to 0.1 eV per atom above the lowest. r²SCAN binds trivalent Yb too weakly, by about 0.6 eV for each Yb atom beyond its usual error, and divalent YbCl₂ by 0.4, in our tests against measurement. It also puts Yb's filled 4f levels too high, which narrows the gap of a compound of divalent Yb or closes it.", "r²SCAN can give a metal moments that are too large, or that the real one lacks, and can choose the wrong order."], "caution": "The crystal's structure or ground state is in some doubt; see the notes after the results.", "structure": {"cell": {"a": 4.129, "b": 13.077, "c": 7.546}, "sites": [["Ce", "4d", 0, 0.2084, 0], ["Yb", "2a", 0, 0, 0.3792], ["Pd", "2a", 0, 0, 0.7913], ["Pt", "4e", 0.5, 0.1675, 0.2888], ["Sn", "2b", 0.5, 0, 0.0476], ["Sn", "4e", 0.5, 0.1231, 0.662]], "relaxed_in": "r²SCAN", "starting_structure": "a calculated one from the Open Quantum Materials Database"}, "values": {"filled_shells": {"Ce 5d": {"electrons_per_atom": 2.2, "centre_eV": -2.76, "lower_mark_eV": -6.3, "upper_mark_eV": -0.4}, "Ce 4f": {"electrons_per_atom": 1.2, "centre_eV": -0.28, "lower_mark_eV": -2.3, "upper_mark_eV": -0.1}, "Yb 5d": {"electrons_per_atom": 1.9, "centre_eV": -3.46, "lower_mark_eV": -8.1, "upper_mark_eV": -0.5}, "Yb 4f": {"electrons_per_atom": 13.7, "centre_eV": -0.53, "lower_mark_eV": -0.8, "upper_mark_eV": -0.2}, "Pd 4d": {"electrons_per_atom": 9.2, "centre_eV": -3.68, "lower_mark_eV": -4.9, "upper_mark_eV": -2.4}, "Pt 5d": {"electrons_per_atom": 9.0, "centre_eV": -3.52, "lower_mark_eV": -4.4, "upper_mark_eV": -2.3}, "Sn 5s": {"electrons_per_atom": 1.3, "centre_eV": -7.66, "lower_mark_eV": -9.4, "upper_mark_eV": -2.7}, "Sn 5p": {"electrons_per_atom": 2.7, "centre_eV": -2.86, "lower_mark_eV": -5.5, "upper_mark_eV": -0.6}}, "states_at_the_fermi_level_per_eV_per_atom": 1.06, "mean_states_per_eV_per_atom_in_ranges_from_the_fermi_level": {"−1.5 to 0 eV": 1.66, "−0.3 to 0 eV": 1.75, "0 to 0.3 eV": 0.47, "0 to 1.5 eV": 1.09}, "shares_at_the_fermi_level_percent": {"Ce 4f": 40, "Yb 4f": 36, "Ce 5d": 7, "Sn 5p": 6, "Pt 5d": 2, "Yb 5d": 2, "Pd 4d": 1, "Sn 5s": 1, "the rest": 4}, "states_at_the_fermi_level_per_eV_per_atom_of_its_element": {"Ce 5d": 0.34, "Ce 4f": 1.93, "Yb 5d": 0.21, "Yb 4f": 3.45, "Pd 4d": 0.11, "Pt 5d": 0.12, "Sn 5s": 0.025, "Sn 5p": 0.2}}, "ground_state": {"method": "r²SCAN", "program": "our DFT code", "energy_above_hull_meV_per_atom": 0, "magnetic_order": "antiferromagnetic", "kind_of_order_is_decided_in_this_method": false}, "notes_on_the_results": {"notes": ["Within 1.5 eV of the Fermi level the density of states, per eV and atom and averaged over about 0.1 eV, is highest (4.57) at −0.60 eV. It stays above half of that from −0.72 to −0.43 eV. Within 1.5 eV of the Fermi level it is lowest (0.38) at +0.25 eV.", "These states are calculated without spin–orbit coupling, which would split Ce 4f, Pt 5d, Sn 5p and Yb 4f.", "The remaining notes are on the crystal's structure and ground state.", "The magnetic order is undecided, since the lowest states are too close to rank with confidence.", "Spin–orbit coupling takes the ground state's density of states at the Fermi level from 1.06 to 1.55 per eV per atom. So large a change may come from a sharp peak, and is then unreliable."]}, "run_times": {"this_property": ["Our DFT code, r²SCAN single point with density of states, with its SCF unconverged (18 atoms, 6×6×6 k-mesh, 10×10×10 k-mesh for the density of states, spin-polarised): 6.2 min on 16 vCPUs (AMD EPYC).", "Our DFT code, r²SCAN single point with density of states (18 atoms, 6×6×6 k-mesh, 10×10×10 k-mesh for the density of states, spin-polarised): 12 min on 32 vCPUs (AMD EPYC).", "Together these used 8.1 vCPU-hours."]}}